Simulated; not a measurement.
{"formula": "NaSb2F7·H2O", "space_group": "P2_1/c", "property": "spin–orbit splittings at the band edges", "method": {"name": "r²SCAN with spin–orbit coupling", "program": "dft", "known_error": "In our tests on 11 semiconductors with no atom heavier than tellurium, r²SCAN's split-off energies were typically 5% under the measured ones (in Carrier and Wei, arXiv:cond-mat/0403409), while its gaps are usually too narrow, and its spin splittings have had only one test against measurement (Sakano et al., arXiv:1205.3005)."}, "notes": ["The bands, and so the gap, were made self-consistent with spin–orbit coupling, with no atom moved.", "The crystal has an inversion, which with time reversal keeps every level twofold, so no band's spins are split.", "The remaining notes are on the crystal's structure and ground state.", "The gap of a halide in r²SCAN is typically 25 to 35% too narrow, by our tests."], "structure": {"cell": {"a": 5.338, "b": 9.457, "c": 13.517, "beta": 96.22}, "sites": [["Na", "4e", 0.2383, 0.0615, 0.4249], ["Sb", "4e", 0.2161, 0.6638, 0.5236], ["Sb", "4e", 0.3779, 0.2006, 0.7086], ["O", "4e", 0.0623, 0.5035, 0.2127], ["H", "4e", 0.0388, 0.531, 0.7367], ["H", "4e", 0.1571, 0.5835, 0.2437], ["F", "4e", 0.008, 0.1766, 0.8727], ["F", "4e", 0.0915, 0.6461, 0.9888], ["F", "4e", 0.1061, 0.1035, 0.0615], ["F", "4e", 0.2953, 0.7137, 0.3199], ["F", "4e", 0.425, 0.5445, 0.7289], ["F", "4e", 0.4299, 0.1025, 0.5812], ["F", "4e", 0.4667, 0.7131, 0.1349]], "relaxed_in": "r²SCAN", "starting_structure": "a calculated one from the Materials Project"}, "values": {"r²SCAN_gap_without_the_coupling_eV": 5.06, "r²SCAN_gap_with_the_coupling_eV": 5.02, "valence_top_at": "Γ", "conduction_bottom_at": "Γ", "valence_spin_splitting_meV": 0, "valence_spin_splitting_coefficient_α_eV_Å": 0, "conduction_spin_splitting_meV": 0, "conduction_spin_splitting_coefficient_α_eV_Å": 0}, "ground_state": {"method": "r²SCAN", "program": "dft", "energy_above_hull_meV_per_atom": 0, "magnetic_order": "none"}, "notes_on_the_results": {"notes": ["Without the coupling, neither edge is a threefold level that lies clear of the other bands, so no split-off energy is given."]}, "run_times": {"this_property": ["r²SCAN+SOC single point with band energies (52 atoms, 16 k-points, with a search for the band edges over many further k-points): 41 s on 16 vCPUs (AMD EPYC)."]}}